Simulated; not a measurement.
{"formula": "C19H13N5O2", "space_group": "Cc", "property": "electric field gradients and quadrupole couplings", "method": {"name": "r²SCAN+rVV10", "program": "dft", "known_error": "In our tests on 74 crystals, 83 quadrupole couplings of various elements lay typically 10% from the measured ones, and within 25% four times in five, though small ones can be far off."}, "notes": ["The gradients are for atoms at rest. Vzz is the tensor's principal value of largest size. A coupling is the size of eQVzz/h, for the isotope's tabulated quadrupole moment Q (Stone, IAEA, INDC(NDS)-0833, 2021). A site's number counts its element's sites in the structure's order.", "Our tests had no ²H, and no ¹⁴N in a molecule. Where water or a CH₃, NH₃ or NH₄ group turns, a measured coupling is an average, and can be far smaller.", "The remaining notes are on the crystal's structure and ground state.", "In a crystal of molecules, the gap in r²SCAN+rVV10 was typically 35 to 45% narrower than by G₀W₀ in our tests."], "caution": "Some of these results are doubtful; see the notes after them.", "structure": {"cell": {"a": 16.078, "b": 9.653, "c": 12.843, "beta": 127.41}, "sites": [["C", "4a", 0, -0.0034, 0], ["C", "4a", 0.0227, 0.4519, 0.4665], ["C", "4a", 0.0422, 0.3485, 0.13], ["C", "4a", 0.0974, 0.0395, 0.5331], ["C", "4a", 0.0997, 0.1104, 0.4397], ["C", "4a", 0.1223, 0.4978, 0.5684], ["C", "4a", 0.132, 0.3993, 0.1505], ["C", "4a", 0.1918, -0.0014, 0.167], ["C", "4a", 0.2016, 0.1651, 0.9057], ["C", "4a", 0.2109, 0.3083, 0.9189], ["C", "4a", 0.1977, 0.1517, 0.4624], ["C", "4a", 0.2812, 0.0827, 1.0067], ["C", "4a", 0.2989, 0.368, 0.0312], ["C", "4a", 0.3497, 0.1476, 0.5039], ["C", "4a", 0.368, 0.1412, 0.1211], ["C", "4a", 0.3767, 0.2844, 0.1327], ["C", "4a", 0.41, 0.4566, 0.8798], ["C", "4a", 0.4202, 0.3835, 0.795], ["C", "4a", 0.4459, 0.0975, 0.5274], ["H", "4a", 0.0118, 0.3751, 0.3975], ["H", "4a", 0.0461, 0.2702, 0.1932], ["H", "4a", 0.135, 0.1168, 0.8174], ["H", "4a", 0.1501, 0.374, 0.8403], ["H", "4a", 0.1888, 0.4538, 0.5787], ["H", "4a", 0.2074, 0.3569, 0.2296], ["H", "4a", 0.3067, 0.4798, 0.0383], ["H", "4a", 0.333, 0.0501, 0.811], ["H", "4a", 0.3337, 0.4809, 0.8534], ["H", "4a", 0.352, 0.347, 0.7009], ["H", "4a", 0.4277, 0.0745, 0.1995], ["H", "4a", 0.4443, 0.3306, 0.2215], ["H", "4a", 0.4959, 0.4464, 0.5695], ["O", "4a", 0.1905, 0.098, 0.2243], ["O", "4a", 0.2723, 0.0858, 0.7175], ["N", "4a", 0.0126, 0.1471, 0.3224], ["N", "4a", 0.2227, 0.28, 0.4579], ["N", "4a", 0.2759, 0.0638, 0.4922], ["N", "4a", 0.3194, 0.2776, 0.4852], ["N", "4a", 0.436, -0.0003, 0.4459]], "relaxed_in": "r²SCAN+rVV10", "starting_structure": "a measured one from the Crystallography Open Database"}, "values": {"sites": {"C1": {"Vzz_1e21_V_per_m2": 4.15, "asymmetry": 0.13}, "C2": {"Vzz_1e21_V_per_m2": 3.06, "asymmetry": 0.76}, "C3": {"Vzz_1e21_V_per_m2": 3.55, "asymmetry": 0.27}, "C4": {"Vzz_1e21_V_per_m2": 2.3, "asymmetry": 0.45}, "C5": {"Vzz_1e21_V_per_m2": 2.07, "asymmetry": 0.5}, "C6": {"Vzz_1e21_V_per_m2": 3.29, "asymmetry": 0.07}, "C7": {"Vzz_1e21_V_per_m2": 4.19, "asymmetry": 0.03}, "C8": {"Vzz_1e21_V_per_m2": 3.38, "asymmetry": 0.74}, "C9": {"Vzz_1e21_V_per_m2": 2.63, "asymmetry": 0.28}, "C10": {"Vzz_1e21_V_per_m2": 2.98, "asymmetry": 0.13}, "C11": {"Vzz_1e21_V_per_m2": -1.95, "asymmetry": 0.34}, "C12": {"Vzz_1e21_V_per_m2": -2.96, "asymmetry": 0.56}, "C13": {"Vzz_1e21_V_per_m2": 3.24, "asymmetry": 0.05}, "C14": {"Vzz_1e21_V_per_m2": -2.05, "asymmetry": 0.35}, "C15": {"Vzz_1e21_V_per_m2": 2.61, "asymmetry": 0.29}, "C16": {"Vzz_1e21_V_per_m2": 2.96, "asymmetry": 0.15}, "C17": {"Vzz_1e21_V_per_m2": 3.28, "asymmetry": 0.04}, "C18": {"Vzz_1e21_V_per_m2": 3.39, "asymmetry": 0.61}, "C19": {"Vzz_1e21_V_per_m2": -1.99, "asymmetry": 0.94}, "H1": {"Vzz_1e21_V_per_m2": 2.75, "asymmetry": 0.07, "isotope": "2H", "quadrupole_coupling_size_MHz": 0.19, "highest_NQR_line_MHz": 0.146}, "H2": {"Vzz_1e21_V_per_m2": 2.69, "asymmetry": 0.05, "isotope": "2H", "quadrupole_coupling_size_MHz": 0.186, "highest_NQR_line_MHz": 0.142}, "H3": {"Vzz_1e21_V_per_m2": 2.88, "asymmetry": 0.06, "isotope": "2H", "quadrupole_coupling_size_MHz": 0.199, "highest_NQR_line_MHz": 0.152}, "H4": {"Vzz_1e21_V_per_m2": 2.87, "asymmetry": 0.06, "isotope": "2H", "quadrupole_coupling_size_MHz": 0.199, "highest_NQR_line_MHz": 0.152}, "H5": {"Vzz_1e21_V_per_m2": 2.87, "asymmetry": 0.04, "isotope": "2H", "quadrupole_coupling_size_MHz": 0.198, "highest_NQR_line_MHz": 0.151}, "H6": {"Vzz_1e21_V_per_m2": 2.81, "asymmetry": 0.04, "isotope": "2H", "quadrupole_coupling_size_MHz": 0.194, "highest_NQR_line_MHz": 0.147}, "H7": {"Vzz_1e21_V_per_m2": 2.8, "asymmetry": 0.05, "isotope": "2H", "quadrupole_coupling_size_MHz": 0.193, "highest_NQR_line_MHz": 0.147}, "H8": {"Vzz_1e21_V_per_m2": 1.54, "asymmetry": 0.22, "isotope": "2H", "quadrupole_coupling_size_MHz": 0.106, "highest_NQR_line_MHz": 0.086}, "H9": {"Vzz_1e21_V_per_m2": 2.9, "asymmetry": 0.05, "isotope": "2H", "quadrupole_coupling_size_MHz": 0.2, "highest_NQR_line_MHz": 0.152}, "H10": {"Vzz_1e21_V_per_m2": 2.77, "asymmetry": 0.07, "isotope": "2H", "quadrupole_coupling_size_MHz": 0.191, "highest_NQR_line_MHz": 0.147}, "H11": {"Vzz_1e21_V_per_m2": 2.88, "asymmetry": 0.07, "isotope": "2H", "quadrupole_coupling_size_MHz": 0.199, "highest_NQR_line_MHz": 0.153}, "H12": {"Vzz_1e21_V_per_m2": 2.89, "asymmetry": 0.06, "isotope": "2H", "quadrupole_coupling_size_MHz": 0.2, "highest_NQR_line_MHz": 0.153}, "H13": {"Vzz_1e21_V_per_m2": 2.79, "asymmetry": 0.02, "isotope": "2H", "quadrupole_coupling_size_MHz": 0.193, "highest_NQR_line_MHz": 0.146}, "O1": {"Vzz_1e21_V_per_m2": -15.0, "asymmetry": 0.02, "isotope": "17O", "quadrupole_coupling_size_MHz": 9.31, "highest_NQR_line_MHz": 2.79}, "O2": {"Vzz_1e21_V_per_m2": 12.0, "asymmetry": 0.13, "isotope": "17O", "quadrupole_coupling_size_MHz": 7.42, "highest_NQR_line_MHz": 2.22}, "N1": {"Vzz_1e21_V_per_m2": -9.97, "asymmetry": 0.28, "Vzz_axis": "at 57° to its shortest bond (to C)", "isotope": "14N", "quadrupole_coupling_size_MHz": 4.93, "highest_NQR_line_MHz": 4.04}, "N2": {"Vzz_1e21_V_per_m2": -8.85, "asymmetry": 0.49, "Vzz_axis": "at 41° to its shortest bond (to C)", "isotope": "14N", "quadrupole_coupling_size_MHz": 4.37, "highest_NQR_line_MHz": 3.81}, "N3": {"Vzz_1e21_V_per_m2": -5.87, "asymmetry": 0.09, "Vzz_axis": "at 89° to its shortest bond (to C)", "isotope": "14N", "quadrupole_coupling_size_MHz": 2.9, "highest_NQR_line_MHz": 2.25}, "N4": {"Vzz_1e21_V_per_m2": -8.82, "asymmetry": 0.48, "Vzz_axis": "at 41° to its shortest bond (to C)", "isotope": "14N", "quadrupole_coupling_size_MHz": 4.36, "highest_NQR_line_MHz": 3.79}, "N5": {"Vzz_1e21_V_per_m2": -7.84, "asymmetry": 0.15, "Vzz_axis": "at 57° to its shortest bond (to C)", "isotope": "14N", "quadrupole_coupling_size_MHz": 3.87, "highest_NQR_line_MHz": 3.05}}}, "ground_state": {"method": "r²SCAN+rVV10", "program": "dft", "energy_above_hull_meV_per_atom": 250, "magnetic_order": "none"}, "notes_on_the_results": {"notes": ["By Löwdin's projections, N1's p orbital along the axis of Vzz holds 1.61 electrons, and the two across it 1.14 each on average; N2's p orbital along the axis of Vzz holds 1.54 electrons, and the two across it 1.11 each on average; N4's p orbital along the axis of Vzz holds 1.54 electrons, and the two across it 1.11 each on average. These counts move charge from anions to cations, so they compare only between sites with like neighbours, and to about 0.03 electron. In our tests such counts followed large changes of a gradient, but not always those of about 10%.", "Where the asymmetry is near 1, Vzz's sign and axis say little.", "The remaining notes are on the crystal's structure and ground state.", "Its volume ends 5% smaller than in the measured structure from which it began. The calculation leaves out thermal and zero-point expansion."]}, "run_times": {"this_property": ["r²SCAN+rVV10 single point with electric field gradients (78 atoms, 48 k-points): 38 s on 16 vCPUs (Intel Xeon).", "r²SCAN+rVV10 single point (78 atoms, 48 k-points): 88 s on 16 vCPUs (Intel Xeon).", "Together these used 34 vCPU-minutes."]}}